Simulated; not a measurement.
{"material": "amorphous Ga₀.₆Ti₀.₄O₁.₇ on monolayer WSe₂", "family": "amorphous insulators on monolayer channels", "design": {"channel": "WSe2", "host": "Ga", "guest": "Ti", "share": 0.4, "nitrogen": 0}, "what": "one periodic stack of amorphous Ga₀.₆Ti₀.₄O₁.₇ and monolayer WSe₂, with two interfaces", "formula": "Ga30Ti20W12H8O89Se24", "method": "A stack is periodic, with one perfect trigonal prismatic sheet of 12 formula units between the two faces of a film of the insulator. The film was melted and quenched alone by the learned potential PET-MAD, with every mass set to 25 u, and four hydrogens on each face, which extra anions balance (two H₂O in an oxide). Restraints kept it within 21 Å, the anions apart, and each hydrogen on an anion near its face. That potential, with D3's dispersion, laid the sheet on the film and set the stack's height. Then r²SCAN+rVV10 relaxed its atoms for up to about eight steps at Γ, and r²SCAN at one other k-point lined up the sheet and the film's middle by the potentials at their atoms. The insulator's edges are medians over 6 cells of the glass alone, which PET-MAD quenched and r²SCAN relaxed. They are from PBE0 with 1/ε∞ of exact exchange, in one snapshot of PET-MAD's zero-point and 300 K vibrations. The sheet is cut from the 2H crystal, as r²SCAN+rVV10 relaxes that. Its edges are the free sheet's in HSE06, each moved as spin–orbit coupling moves r²SCAN's. The code is our DFT code, but for the crystal, the spin–orbit shifts and the glass's ε∞, which are VASP's.", "check_against_measurements": {"summary": "This method failed its check, against 20 barriers for holes by photoemission on MoS₂ and WS₂ of one or more layers. A change of insulator was 1.31 eV off (root mean square), where 0.5 was allowed and predicting no change gives 1.28. The values were 1.0 eV off, and the worst, one each of TiO₂ and ZnO, 2.5 eV. Three changes of channel on silica were 0.95 eV off, against 0.57. Six conduction edges by internal photoemission were from 0.4 eV too low to 1.4 eV too high. These figures are from before hydrogen was tethered to the anions in the melt. The channel's gap, which the barrier for electrons subtracts, is unchecked, as are the density, the permittivity and the bonds.", "properties": {}}, "caveats": ["The barriers rest on the dipoles of the film's faces, which the potential and the assumed amount of hydrogen set, and the standard errors leave that out. The potential feels no long-range field, and nothing keeps a film unpolarised. So a stack's barriers are for the film's middle, between faces whose own can differ by 2 eV. An insulator that is grown on a sheet may meet it quite differently, and its screening of the sheet's gap isn't included.", "A stack has a gap if r²SCAN gives it over 0.3 eV at its one k-point. The others are averaged in, and the mean is unsound if they are the majority.", "By our own rule, a cell is partly crystallised if its cations' strongest Bragg peak is over half a perfect crystal's. Glassy ones have 0.15 to 0.4 of it, and some lie between.", "The hybrid's gaps of these glasses can miss those of real films by about 2 eV either way. Silica's is 9.9 eV against a measured 8.9 (Afanas'ev and Stesmans, 2000).", "The quick quench leaves defects in some films, such as molecules of water, or silicon with under four anions."], "this_stack": {"electron_barrier_ev": 0.593, "hole_barrier_ev": 3.21, "r2scan_gap_at_one_k_point_ev": 1.752}, "mean_of_all_stacks": {"electron_barrier_ev": 0.249, "hole_barrier_ev": 3.554, "percent_with_a_gap": 100.0}, "partly_crystallised": false, "strongest_bragg_peak_of_the_cations": 0.204, "closest_pair_across_without_hydrogen": {"atoms": "Se–O", "angstrom": 3.07}, "hydrogens_on_no_anion": 0, "oxygens_with_two_or_more_hydrogens": 2, "quench_ps": 15.3, "structure_from_learned_potential": {"lattice_angstrom": [[11.424, 0.0, 0.0], [-5.712, 9.894, 0.0], [0.0, 0.0, 27.077]], "sites_fractional": [["W", 0.1735, 0.6695, 0.057], ["Se", 0.8399, 0.3365, 0.9952], ["Se", 0.8416, 0.3353, 0.1168], ["W", 0.3397, 0.0026, 0.0571], ["Se", 0.007, 0.6698, 0.9956], ["Se", 0.0071, 0.6697, 0.1187], ["W", 0.1743, 0.1693, 0.0565], ["Se", 0.8398, 0.8351, 0.996], ["Se", 0.8408, 0.8375, 0.1189], ["W", 0.3398, 0.5028, 0.0572], ["Se", 0.0071, 0.1683, 0.9948], ["Se", 0.008, 0.17, 0.1172], ["W", 0.506, 0.8355, 0.0571], ["Se", 0.1748, 0.5039, 0.9951], ["Se", 0.1726, 0.5022, 0.1183], ["W", 0.5058, 0.3352, 0.0577], ["Se", 0.1734, 0.0021, 0.9952], ["Se", 0.1737, 0.0034, 0.1186], ["W", 0.6734, 0.6704, 0.058], ["Se", 0.3411, 0.3366, 0.9956], ["Se", 0.3394, 0.3356, 0.1187], ["W", 0.8401, 0.0024, 0.0568], ["Se", 0.5072, 0.6692, 0.996], ["Se", 0.5058, 0.6696, 0.119], ["W", 0.673, 0.1686, 0.0565], ["Se", 0.3399, 0.8362, 0.9956], ["Se", 0.3398, 0.8361, 0.1186], ["W", 0.8416, 0.5036, 0.0571], ["Se", 0.5063, 0.1698, 0.9957], ["Se", 0.5074, 0.1688, 0.1186], ["W", 0.0071, 0.8364, 0.0573], ["Se", 0.6732, 0.5033, 0.9974], ["Se", 0.6741, 0.5023, 0.1188], ["W", 0.0083, 0.3365, 0.0559], ["Se", 0.673, 0.0018, 0.9954], ["Se", 0.6729, 0.0024, 0.1179], ["Ga", 0.0069, 0.3986, 0.3355], ["Ga", 0.7228, 0.1267, 0.487], ["O", 0.0923, 0.5014, 0.5746], ["O", 0.5523, 0.5213, 0.6048], ["O", 0.1712, 0.0979, 0.3511], ["O", 0.6353, 0.2908, 0.7978], ["O", 0.144, 0.1803, 0.5129], ["Ti", 0.1914, 0.8996, 0.6085], ["O", 0.4373, 0.1858, 0.377], ["O", 0.9885, 0.6836, 0.3904], ["Ti", 0.1564, 0.7295, 0.3203], ["O", 0.9671, 0.6715, 0.7586], ["O", 0.8622, 0.2314, 0.3084], ["O", 0.083, 0.8723, 0.6823], ["O", 0.7163, 0.349, 0.3397], ["O", 0.6944, 0.9685, 0.4609], ["O", 0.4639, 0.4838, 0.4427], ["O", 0.5134, 0.5814, 0.7041], ["O", 0.2276, 0.7121, 0.3849], ["Ti", 0.0859, 0.6228, 0.737], ["Ti", 0.9647, 0.9397, 0.6672], ["O", 0.5746, 0.2764, 0.6107], ["O", 0.9431, 0.9427, 0.4611], ["Ga", 0.7276, 0.2656, 0.2842], ["Ga", 0.4155, 0.0636, 0.5076], ["O", 0.3556, 0.4321, 0.5399], ["O", 0.0627, 0.4855, 0.7762], ["O", 0.7359, 0.2678, 0.6981], ["O", 0.2996, 0.2742, 0.6419], ["O", 0.0075, 0.1125, 0.2985], ["O", 0.7649, 0.9662, 0.3578], ["O", 0.7087, 0.4761, 0.4228], ["Ga", 0.6044, 0.4903, 0.7127], ["O", 0.837, 0.8704, 0.2863], ["Ti", 0.0826, 0.2541, 0.4668], ["Ga", 0.6266, 0.7652, 0.6863], ["O", 0.0203, 0.0569, 0.7134], ["O", 0.0753, 0.9888, 0.607], ["Ga", 0.3314, 0.5085, 0.6927], ["O", 0.8455, 0.4467, 0.5001], ["O", 0.8766, 0.8752, 0.7988], ["Ga", 0.2085, 0.5777, 0.5177], ["O", 0.6845, 0.5651, 0.7741], ["O", 0.4291, 0.3575, 0.8123], ["O", 0.9065, 0.2206, 0.5076], ["O", 0.9367, 0.8773, 0.3706], ["O", 0.5681, 0.3933, 0.5133], ["O", 0.8163, 0.2543, 0.6103], ["O", 0.9476, 0.4429, 0.3929], ["Ga", 0.6295, 0.1476, 0.591], ["Ga", 0.5343, 0.651, 0.4157], ["O", 0.5085, 0.8168, 0.7076], ["Ti", 0.6054, 0.4194, 0.8205], ["O", 0.0411, 0.5582, 0.302], ["O", 0.3803, 0.1802, 0.4731], ["O", 0.1085, 0.6448, 0.4883], ["O", 0.248, 0.3653, 0.738], ["O", 0.0987, 0.0701, 0.8553], ["Ga", 0.182, 0.6041, 0.6339], ["Ti", 0.7472, 0.7619, 0.3433], ["O", 0.9452, 0.7403, 0.4833], ["Ti", 0.3901, 0.3545, 0.4849], ["Ga", 0.4866, 0.9331, 0.3053], ["Ti", 0.4909, 0.62, 0.5744], ["O", 0.5677, 0.6853, 0.3492], ["Ti", 0.2857, 0.1237, 0.4086], ["O", 0.7446, 0.5102, 0.678], ["O", 0.7824, 0.6438, 0.5427], ["O", 0.0032, 0.1942, 0.7976], ["O", 0.3274, 0.0357, 0.6604], ["O", 0.7704, 0.619, 0.3326], ["O", 0.4826, 0.2997, 0.7138], ["O", 0.7975, 0.7898, 0.6997], ["Ga", 0.656, 0.4645, 0.5741], ["Ti", 0.9418, 0.6255, 0.5337], ["O", 0.4557, 0.0319, 0.7333], ["O", 0.0057, 0.5495, 0.6704], ["Ga", 0.5832, 0.1649, 0.3717], ["Ga", 0.0193, 0.8431, 0.4261], ["O", 0.3178, 0.803, 0.29], ["Ga", 0.0745, 0.3432, 0.7529], ["O", 0.0682, 0.7438, 0.5779], ["Ga", 0.5887, 0.2066, 0.739], ["Ga", 0.8474, 0.7308, 0.7614], ["Ti", 0.0271, 0.9519, 0.314], ["O", 0.9771, 0.2748, 0.6958], ["O", 0.1586, 0.4314, 0.4763], ["O", 0.314, 0.5248, 0.6234], ["O", 0.2441, 0.0846, 0.7657], ["O", 0.6761, 0.2125, 0.4335], ["O", 0.2324, 0.2595, 0.4274], ["Ti", 0.8003, 0.7823, 0.4977], ["Ti", 0.8292, 0.4301, 0.6534], ["O", 0.4239, 0.9243, 0.4783], ["Ti", 0.8259, 0.0436, 0.2984], ["Ti", 0.8167, 0.5174, 0.371], ["O", 0.1558, 0.3865, 0.3411], ["Ti", 0.4398, 0.9096, 0.6815], ["O", 0.6108, 0.7288, 0.5233], ["O", 0.8369, 0.0106, 0.641], ["O", 0.4985, 0.9658, 0.3731], ["Ga", 0.1142, 0.2225, 0.3604], ["O", 0.855, 0.9283, 0.5476], ["O", 0.2239, 0.582, 0.6996], ["Ti", 0.6856, 0.3602, 0.4729], ["O", 0.5865, 0.0316, 0.6456], ["O", 0.2384, 0.8063, 0.7388], ["Ga", 0.0725, 0.5994, 0.4236], ["O", 0.0616, 0.2402, 0.592], ["O", 0.609, 0.1813, 0.523], ["O", 0.632, 0.9897, 0.5516], ["O", 0.7682, 0.0451, 0.7362], ["Ga", 0.7225, 0.9256, 0.5882], ["O", 0.6737, 0.4733, 0.8819], ["O", 0.5672, 0.1182, 0.2999], ["Ga", 0.9002, 0.0236, 0.7664], ["O", 0.8474, 0.111, 0.2193], ["Ti", 0.2403, 0.9608, 0.723], ["Ga", 0.3827, 0.8402, 0.4166], ["O", 0.2047, 0.9449, 0.4233], ["O", 0.3755, 0.6915, 0.5425], ["O", 0.2831, 0.7966, 0.6351], ["O", 0.7617, 0.3128, 0.2205], ["Ga", 0.834, 0.9823, 0.4214], ["O", 0.4433, 0.7287, 0.4429], ["O", 0.1017, 0.8509, 0.2986], ["O", 0.5944, 0.7689, 0.6192], ["Ga", 0.2478, 0.3486, 0.5951], ["Ga", 0.3277, 0.2664, 0.7588], ["O", 0.3129, 0.0053, 0.5633], ["Ga", 0.4195, 0.2201, 0.6457], ["O", 0.9735, 0.1677, 0.4104], ["O", 0.7207, 0.7501, 0.4306], ["Ga", 0.9615, 0.3158, 0.5674], ["O", 0.6244, 0.9239, 0.2711], ["Ga", 0.0268, 0.0736, 0.5607], ["Ga", 0.5239, 0.8345, 0.5017], ["O", 0.8274, 0.4882, 0.5898], ["Ti", 0.8117, 0.1463, 0.6816], ["H", 0.8383, 0.4028, 0.2175], ["H", 0.6043, 0.8327, 0.2649], ["H", 0.9434, 0.1623, 0.2129], ["H", 0.816, 0.1754, 0.2131], ["H", 0.1675, 0.0709, 0.8341], ["H", 0.0576, 0.1816, 0.8232], ["H", 0.6483, 0.5079, 0.9097], ["H", 0.019, 0.9847, 0.846]]}, "structure_after_r2scan": {"lattice_angstrom": [[11.424, 0.0, 0.0], [-5.712, 9.894, 0.0], [0.0, 0.0, 27.077]], "sites_fractional": [["W", 0.1954, 0.7109, 0.0535], ["Se", 0.8622, 0.3781, 0.9914], ["Se", 0.8638, 0.3777, 0.1141], ["W", 0.3626, 0.0445, 0.0535], ["Se", 0.0289, 0.7113, 0.9918], ["Se", 0.0293, 0.711, 0.1155], ["W", 0.1959, 0.2107, 0.0534], ["Se", 0.8616, 0.8773, 0.9923], ["Se", 0.8628, 0.8789, 0.1161], ["W", 0.3624, 0.544, 0.0537], ["Se", 0.0286, 0.2098, 0.9916], ["Se", 0.0297, 0.2119, 0.1146], ["W", 0.5283, 0.8773, 0.0536], ["Se", 0.1967, 0.5448, 0.9916], ["Se", 0.1952, 0.5439, 0.115], ["W", 0.528, 0.3766, 0.054], ["Se", 0.1952, 0.0435, 0.9918], ["Se", 0.1959, 0.0444, 0.1153], ["W", 0.6956, 0.7124, 0.0547], ["Se", 0.3626, 0.3776, 0.9919], ["Se", 0.3617, 0.3769, 0.1155], ["W", 0.8617, 0.0442, 0.0537], ["Se", 0.5295, 0.7108, 0.9923], ["Se", 0.5278, 0.7111, 0.1159], ["W", 0.6951, 0.2111, 0.0532], ["Se", 0.3621, 0.8775, 0.9918], ["Se", 0.3618, 0.8775, 0.1153], ["W", 0.8635, 0.5449, 0.0537], ["Se", 0.5287, 0.2115, 0.9915], ["Se", 0.529, 0.2103, 0.1155], ["W", 0.0285, 0.8774, 0.0539], ["Se", 0.6957, 0.5463, 0.9939], ["Se", 0.6959, 0.5438, 0.1157], ["W", 0.0296, 0.3778, 0.0528], ["Se", 0.6951, 0.0439, 0.9918], ["Se", 0.6942, 0.0448, 0.115], ["Ga", 0.9987, 0.3872, 0.3367], ["Ga", 0.7193, 0.1188, 0.4879], ["O", 0.0876, 0.4946, 0.5753], ["O", 0.549, 0.5125, 0.6041], ["O", 0.1692, 0.0912, 0.353], ["O", 0.6313, 0.2798, 0.7977], ["O", 0.1349, 0.1694, 0.5149], ["Ti", 0.1863, 0.8926, 0.6093], ["O", 0.4387, 0.1854, 0.3806], ["O", 0.9904, 0.6766, 0.3895], ["Ti", 0.146, 0.7194, 0.3236], ["O", 0.9588, 0.6566, 0.7585], ["O", 0.8559, 0.2209, 0.3092], ["O", 0.0758, 0.8598, 0.6828], ["O", 0.7162, 0.3423, 0.3384], ["O", 0.691, 0.9603, 0.4625], ["O", 0.4653, 0.4781, 0.4416], ["O", 0.5058, 0.5673, 0.7039], ["O", 0.2236, 0.7013, 0.3867], ["Ti", 0.0795, 0.6101, 0.7373], ["Ti", 0.9587, 0.9278, 0.6679], ["O", 0.5687, 0.2668, 0.6113], ["O", 0.9383, 0.9302, 0.4636], ["Ga", 0.7221, 0.2542, 0.2829], ["Ga", 0.4125, 0.0567, 0.5091], ["O", 0.3527, 0.4234, 0.539], ["O", 0.0577, 0.4747, 0.7773], ["O", 0.7283, 0.2556, 0.6983], ["O", 0.2996, 0.2737, 0.6424], ["O", 0.0025, 0.1058, 0.3024], ["O", 0.7589, 0.9577, 0.3601], ["O", 0.7122, 0.4711, 0.4226], ["Ga", 0.5975, 0.4777, 0.7142], ["O", 0.8341, 0.8643, 0.2889], ["Ti", 0.0807, 0.2471, 0.4682], ["Ga", 0.6185, 0.7508, 0.6871], ["O", 0.0154, 0.0459, 0.7139], ["O", 0.0706, 0.9818, 0.6081], ["Ga", 0.3233, 0.4913, 0.6917], ["O", 0.8449, 0.4371, 0.5011], ["O", 0.8725, 0.8637, 0.7985], ["Ga", 0.205, 0.5715, 0.5186], ["O", 0.6772, 0.5528, 0.7752], ["O", 0.4232, 0.345, 0.8128], ["O", 0.902, 0.2117, 0.509], ["O", 0.9342, 0.8725, 0.373], ["O", 0.5698, 0.3876, 0.5128], ["O", 0.8106, 0.2453, 0.6113], ["O", 0.9417, 0.4321, 0.3948], ["Ga", 0.6241, 0.1384, 0.5919], ["Ga", 0.5288, 0.6454, 0.4157], ["O", 0.5009, 0.8036, 0.7078], ["Ti", 0.5988, 0.4056, 0.8219], ["O", 0.03, 0.548, 0.3051], ["O", 0.373, 0.1714, 0.4758], ["O", 0.1055, 0.6389, 0.4891], ["O", 0.2416, 0.3524, 0.7386], ["O", 0.087, 0.0578, 0.8568], ["Ga", 0.1773, 0.5952, 0.6347], ["Ti", 0.7421, 0.754, 0.3462], ["O", 0.9335, 0.7228, 0.4814], ["Ti", 0.3926, 0.3504, 0.4846], ["Ga", 0.4785, 0.924, 0.307], ["Ti", 0.4867, 0.6116, 0.5749], ["O", 0.5625, 0.6785, 0.3492], ["Ti", 0.2831, 0.1169, 0.4102], ["O", 0.7366, 0.4977, 0.6787], ["O", 0.7804, 0.6367, 0.5441], ["O", 0.9957, 0.182, 0.7978], ["O", 0.3187, 0.0279, 0.6617], ["O", 0.7693, 0.6146, 0.3338], ["O", 0.4758, 0.2873, 0.7148], ["O", 0.7908, 0.7789, 0.7002], ["Ga", 0.6529, 0.4552, 0.5745], ["Ti", 0.938, 0.6168, 0.534], ["O", 0.4484, 0.0197, 0.7337], ["O", 0.9993, 0.5389, 0.6709], ["Ga", 0.58, 0.1574, 0.3721], ["Ga", 0.0169, 0.8334, 0.427], ["O", 0.3083, 0.7938, 0.2935], ["Ga", 0.0698, 0.3324, 0.754], ["O", 0.0641, 0.7389, 0.5776], ["Ga", 0.5817, 0.1941, 0.7395], ["Ga", 0.8398, 0.7172, 0.762], ["Ti", 0.0219, 0.9446, 0.3155], ["O", 0.9708, 0.2645, 0.6972], ["O", 0.1542, 0.4254, 0.4772], ["O", 0.3102, 0.5164, 0.6225], ["O", 0.2365, 0.0719, 0.7666], ["O", 0.6732, 0.2045, 0.4339], ["O", 0.2309, 0.2533, 0.4295], ["Ti", 0.7954, 0.7731, 0.4986], ["Ti", 0.8225, 0.419, 0.654], ["O", 0.4198, 0.9171, 0.4798], ["Ti", 0.8193, 0.0333, 0.3004], ["Ti", 0.817, 0.51, 0.3697], ["O", 0.1498, 0.3791, 0.3438], ["Ti", 0.4338, 0.8981, 0.6821], ["O", 0.6056, 0.7179, 0.5233], ["O", 0.8336, 0.0036, 0.6415], ["O", 0.4918, 0.9585, 0.3748], ["Ga", 0.1106, 0.2146, 0.3616], ["O", 0.8479, 0.917, 0.5492], ["O", 0.2169, 0.5667, 0.6994], ["Ti", 0.6867, 0.3538, 0.4723], ["O", 0.5804, 0.0213, 0.6461], ["O", 0.2314, 0.7929, 0.7386], ["Ga", 0.0691, 0.5881, 0.4248], ["O", 0.0568, 0.2343, 0.5935], ["O", 0.606, 0.1733, 0.5236], ["O", 0.626, 0.979, 0.5528], ["O", 0.7606, 0.0313, 0.7363], ["Ga", 0.717, 0.917, 0.5898], ["O", 0.6634, 0.4484, 0.8836], ["O", 0.5614, 0.1098, 0.3015], ["Ga", 0.8937, 0.0114, 0.7664], ["O", 0.8505, 0.0916, 0.2207], ["Ti", 0.2329, 0.9482, 0.7238], ["Ga", 0.3759, 0.8327, 0.4182], ["O", 0.2025, 0.9371, 0.4242], ["O", 0.3726, 0.6838, 0.5433], ["O", 0.2763, 0.7875, 0.6361], ["O", 0.7476, 0.2848, 0.2181], ["Ga", 0.8303, 0.9721, 0.4231], ["O", 0.4387, 0.7219, 0.444], ["O", 0.0926, 0.8407, 0.3003], ["O", 0.5904, 0.7587, 0.6199], ["Ga", 0.2433, 0.3399, 0.5939], ["Ga", 0.3212, 0.2536, 0.7597], ["O", 0.3117, 0.9995, 0.5653], ["Ga", 0.4137, 0.2114, 0.6466], ["O", 0.9715, 0.1567, 0.4124], ["O", 0.7161, 0.7447, 0.4293], ["Ga", 0.956, 0.3089, 0.5682], ["O", 0.6183, 0.9178, 0.2728], ["Ga", 0.0174, 0.0652, 0.5626], ["Ga", 0.5201, 0.8273, 0.5026], ["O", 0.8238, 0.4794, 0.5904], ["Ti", 0.8059, 0.1361, 0.6825], ["H", 0.8248, 0.3721, 0.2103], ["H", 0.5956, 0.8283, 0.2621], ["H", 0.9408, 0.1688, 0.2182], ["H", 0.7932, 0.1259, 0.2081], ["H", 0.1599, 0.0592, 0.8379], ["H", 0.0478, 0.1694, 0.8246], ["H", 0.6287, 0.4648, 0.9136], ["H", 0.0092, 0.9714, 0.8467]]}, "definitions": "The barrier for holes is the channel's valence edge less the insulator's, and that for electrons is the insulator's conduction edge less the channel's. By our own rule, the glass's valence edge passes over one filled level for every 20 anions, which in oxides usually puts it 0.2 to 0.7 eV under the highest, and with nitrogen can put it further. Its conduction edge passes over up to as many empty levels that are spread over fewer than ten atoms.", "run_times": ["r²SCAN and HSE06 on the channel in our DFT code, 2 runs (3 to 12 atoms): 24 to 45 s each on 16 vCPUs (AMD EPYC, Intel Xeon).", "melt, quench and vibrations of the glass with PET-MAD, 6 runs (116 atoms): 2,229 to 3,043 s each on 4 vCPUs (AMD EPYC).", "r²SCAN relaxation of the glass in our DFT code, 6 runs (116 atoms): 221 to 448 s each on 16 vCPUs (AMD EPYC).", "levels of the glass in our DFT code, once with HSE06 and twice with dielectric-dependent PBE0, 6 runs (116 atoms): 527 to 951 s each on 16 vCPUs (AMD EPYC, Intel Xeon).", "melt and quench of the film with PET-MAD, 16 runs (147 atoms): 1,095 to 5,265 s each on 4 vCPUs (AMD EPYC, Intel Xeon).", "relaxation of the sheet on the film with PET-MAD and D3, 16 runs (183 atoms): 230 to 842 s each on 4 vCPUs (AMD EPYC, Intel Xeon).", "r²SCAN+rVV10 relaxation of the stack in our DFT code, 16 runs (183 atoms): 98 to 645 s each on 16 vCPUs (AMD EPYC, Intel Xeon)."]}